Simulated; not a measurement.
{"formula": "Li5La5Si4N12", "space_group": "P-4b2", "property": "surface energy and band edges", "of": {"face": "(1 0 1)", "terminations": ["Li, with La at 0.24 Å, N at 0.32 Å, LiSi (out of LiLaSiN2) at 0.44 Å and N at 0.75 Å beneath it as cut", "LaN2 (out of LiLaSiN2), with LiN at 0.65 Å beneath it as cut"]}, "method": {"name": "r²SCAN on a slab, with HSE06 for the band edges that are marked so", "program": "dft", "known_error": "In our tests on ten faces, ionisation energies were on average 0.4 eV off in HSE06 and 0.8 in r²SCAN, and up to 1.1 and 1.7 too low (MgO), and seven faces' affinities 0.3 and 0.4 eV off on average, and up to 0.9 and 1.2; the surface energy is untested."}, "notes": ["The band edges are the crystal's own, and leave out the face's states in the gap, which either side may hold.", "The cut isn't flat, but goes round some atoms.", "The cut breaks 12.4 La–N (2.51 to 2.98 Å), 2.9 Li–N (2.06 to 2.17 Å) and 2.9 Si–N (1.75 Å) bonds per nm², for the two new faces together.", "The slab's two sides differ, so its energy and stress are their means, and any pair of numbers is in the order of the terminations.", "The slab is bare and stoichiometric. A learned potential (PET-OMat) chose its cut and starting positions, from which r²SCAN relaxed it, with its middle held. A reconstruction may have been missed.", "The remaining notes are on the crystal's structure and ground state.", "The gap in r²SCAN is typically 20 to 30% too narrow, by our tests."], "caution": "Some of these results are doubtful; see the notes after them.", "values": {"mean_surface_energy_J_per_m2": 1.29, "ionisation_energy_eV": [3.72, 3.65], "electron_affinity_eV": [0.85, 0.78], "ionisation_energy_hse06_eV": [4.17, 4.09], "electron_affinity_hse06_eV": [0.64, 0.55], "filled_surface_states_above_valence_top_eV": 0.21, "empty_surface_states_below_conduction_bottom_eV": 0.64, "mean_tensile_surface_stress_averaged_over_directions_N_per_m": 0.6, "outer_atoms_move_out_from_slab_middle_A": [{"Li": -0.2}, {"La": -0.14, "N": {"least": -0.57, "greatest": -0.18}}]}, "structure": {"cell": {"a": 11.043, "c": 5.586}, "sites": [["Li", "2c", 0, 0.5, 0], ["Li", "8i", 0.1153, 0.293, 0.1443], ["La", "2d", 0, 0.5, 0.5], ["La", "8i", 0.1178, 0.8773, 0.2672], ["Si", "8i", 0.1105, 0.7323, 0.7628], ["N", "4g", 0.2128, 0.7128, 0], ["N", "4h", 0.1722, 0.6722, 0.5], ["N", "8i", 0.0301, 0.3325, 0.8051], ["N", "8i", 0.1062, 0.8909, 0.734]], "relaxed_in": "r²SCAN", "starting_structure": "a calculated one from the Materials Project", "slab": {"atoms": 260, "thickness_A": 24.9, "surface_cell": {"a": 11.04, "b": 12.38, "gamma": 90.0}}}, "ground_state": {"method": "r²SCAN", "program": "dft", "energy_above_hull_meV_per_atom": 0, "magnetic_order": "none"}, "notes_on_the_results": {"notes": ["The lowest of the face's empty states lies only 1.41 eV under the lower of the two vacuum levels. If it's on that side, it may reach well outside the face.", "Another cut of this face, which the learned potential puts about as low or lower, wasn't calculated to the end or failed a check."]}, "run_times": {"this_property": ["The learned potential PET-OMat, first guess at the structure, which DFT may not use (52 atoms): 10 s on 4 vCPUs (AMD EPYC).", "The learned potential PET-OMat, screening and relaxations of candidate slabs, 4 runs: from 2.5 min (at most 128 atoms, 1 face) to 9.6 min (at most 200 atoms, 6 faces) on 16 vCPUs (Intel Xeon), summing to 18 min.", "r²SCAN relaxation in a fixed cell, 6 runs (cell with vacuum): from 36 s (52 atoms, 6 k-points, 10 steps) to 12 min (260 atoms, 4 k-points, 9 steps) on 16 vCPUs (Intel Xeon), summing to 24 min.", "r²SCAN single point, 13 runs: from 15 s (52 atoms, 32 k-points) to 6.5 min (260 atoms, 4 k-points, cell with vacuum) on 16 vCPUs, summing to 24 min.", "r²SCAN single point, 2 runs (52 atoms): 69 s (24 k-points) and 84 s (20 k-points) on 4 vCPUs (Intel Xeon).", "r²SCAN single point, 2 runs (260 atoms, 25 k-points, cell with vacuum): 14 to 16 min each on 32 vCPUs (Intel Xeon).", "r²SCAN single point with band energies, 3 runs (cell with vacuum): from 67 s (104 atoms, 8 k-points, bands at 22 k-points) to 5.0 min (260 atoms, 4 k-points, bands at 14 k-points) on 16 vCPUs, summing to 11 min.", "r²SCAN single point with band energies (52 atoms, 12 k-points, bands at 1 k-point): 45 s on 4 vCPUs (Intel Xeon).", "HSE06 single point with band energies (52 atoms, 12 k-points, bands at 2 k-points): 72 s on 32 vCPUs (Intel Xeon).", "HSE06 single point, 3 runs (cell with vacuum): from 2.0 min (156 atoms, 2 k-points) to 5.1 min (104 atoms, 3 k-points) on 16 vCPUs, summing to 9.4 min.", "Together these used 40 vCPU-hours.", "These runs were for 4 cuts of its faces together."]}}